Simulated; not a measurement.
{"reaction": "Ni(acnac)2 → Ni(acnac) + acnac", "what": "Loss of acnac from bis(4-methylamino-3-penten-2-onato)nickel as a radical, in the gas", "ligands": {"acnac": "4-methylamino-3-penten-2-onato"}, "about": "Each species is calculated as one uncharged molecule in vacuum, in its lowest form found, whatever its form in a real solid, liquid or vapour. Molecules are chosen to fill series, and some have never been made.", "series": ["Loss of acnac from M(acnac)2 as a radical, in the gas", "Loss of X from NiX2 as a radical, in the gas"], "method": {"program": "The DFT code, in Gaussian basis sets, with all electrons and scalar relativity (X2C).", "structures": "Shapes, conformers and spins were searched with the learned potential OrbMol-v2. The lowest few of each spin were then relaxed in PBE0-D3(BJ), which also gave the harmonic vibrations. That used x2c-TZVPPall on C and H, and the energies' basis on other atoms.", "energies": "Single points on those structures, each with a search for lower electronic states, in x2c-TZVPPall (quadruple zeta from K on) with added diffuse functions, and with no counterpoise correction. Open shells are unrestricted, and so is a singlet where that lowers it. Each species has the spin that is lowest in ωB97M-V, which is the main method. ωB97M(2) is a double hybrid. Its second-order term can fail badly for a partly filled d shell, above all in the first row.", "thermal_terms": "An ideal gas at 1 bar, of rigid rotors with PBE0-D3(BJ)'s unscaled harmonic vibrations. The entropy of modes under about 100 cm⁻¹ is damped by Grimme's formula. Only one conformer counts, so entropies and free energies of floppy molecules are rough. All the methods share these terms, and the spin–orbit shift.", "charges_and_bond_orders": "Intrinsic charges and spin populations come from the DFT code's own form of intrinsic atomic orbitals, and bond orders are Wiberg–Mayer indices in similar orbitals.", "spin_orbit_coupling": "Only degenerate radicals' first-order lowering is counted, from their PBE0 orbitals, or for a free atom from the DFT code's built-in PBE atom."}, "check_against_measurements": "This reaction counts as unchecked, as the check had too few cases like it. On 30 measured transition metals' bond enthalpies (nearly all to F, Cl or methyl, and none of them to Zr or Hf), ωB97M-V is off by a mean of 18 kJ/mol (4.8%), and passes the marks that were set beforehand.", "check_of_the_search": "Of 139 random reactions that were searched again, with 2.5 times the effort and other random starts, 0 of 263 species and 2 of 32 saddles came out over 4 kJ/mol lower. The largest fall in a barrier was 41 kJ/mol (13%). The reaction enthalpies moved by a mean of 0.1 kJ/mol (0.04%). That leaves out 1 whose repeat hadn't ended.", "doubts": ["Some of these results are doubtful; see the notes after them."], "products_less_reactants": {"enthalpy_at_298_K_kJ_per_mol": {"ωB97M-V": 361.3, "PBE0-D3(BJ)": 358.7, "r²SCAN-D4": 368.0, "ωB97M(2)": 332.3}, "agreement": "The 4 values agree on its sign. They span 36 kJ/mol, or 10% of ωB97M-V's.", "its_parts_kJ_per_mol": {"ωB97M-V electronic energy": 373.0, "spin–orbit shift": 0.0, "PBE0-D3(BJ) zero-point energy": -12.7, "heating to 298 K": 0.9}, "PBE0-D3(BJ)_entropy_at_298_K_J_per_mol_K": 209, "ωB97M-V_Gibbs_energy_at_1_bar_kJ_per_mol": {"298 K": 299, "500 K": 255, "700 K": 212}, "D3(BJ)_dispersion's_part_of_PBE0's_value_kJ_per_mol": 23.2}, "the_broken_bond_in_PBE0-D3(BJ)": {"ligand": "acnac", "binds": "by 2 of its 2 possible donor atoms", "distances_Å": {"Ni–N": 1.947, "Ni–O": 1.917}, "sum_of_those_bonds'_orders": 0.67, "ligand's_intrinsic_charge_e": -0.63, "ligand's_Bader_charge_e": -0.62, "electronic_energy_to_part_the_unrelaxed_fragments_kJ_per_mol": 448, "their_relaxation_afterwards_kJ_per_mol": {"the rest": -24, "the ligand": -54}}, "ceilings_on_the_rate": {"method": "A rough ceiling, as no path was searched: the equilibrium constant, times the rate at which the two products would rejoin if every collision of hard spheres 5 Å across did so, and at most kT/h. A barrier to rejoining, a change of spin or the need to line up makes the real rate lower, perhaps by powers of ten. It's the forward rate alone, in the high-pressure limit, so a small molecule at a reactor's pressure can be far slower, and a surface far faster. The rates aren't checked against measurements, and an error of 10 kJ/mol changes one 8-fold at 300 °C. The methods share their entropies, whose error can be tenfold too, and isn't in the spread.", "200 °C": {"log10_of_the_rate_per_s": {"ωB97M-V": -19.1, "PBE0-D3(BJ)": -18.9, "r²SCAN-D4": -19.9, "ωB97M(2)": -15.9}, "spread_across_methods_in_powers_of_ten": 3.9, "in_ωB97M-V": {"set_by": "the products' parting", "ΔH_kJ_per_mol": 360, "log10_of_the_prefactor_of_exp(−ΔH/RT)_per_s": 20.6}}, "300 °C": {"log10_of_the_rate_per_s": {"ωB97M-V": -12.2, "PBE0-D3(BJ)": -11.9, "r²SCAN-D4": -12.8, "ωB97M(2)": -9.5}, "spread_across_methods_in_powers_of_ten": 3.3, "in_ωB97M-V": {"set_by": "the products' parting", "ΔH_kJ_per_mol": 359, "log10_of_the_prefactor_of_exp(−ΔH/RT)_per_s": 20.5}}, "400 °C": {"log10_of_the_rate_per_s": {"ωB97M-V": -7.3, "PBE0-D3(BJ)": -7.1, "r²SCAN-D4": -7.8, "ωB97M(2)": -5.1}, "spread_across_methods_in_powers_of_ten": 2.8, "in_ωB97M-V": {"set_by": "the products' parting", "ΔH_kJ_per_mol": 357, "log10_of_the_prefactor_of_exp(−ΔH/RT)_per_s": 20.4}}}, "species": [{"species": "Ni(acnac)2", "name": "bis(4-methylamino-3-penten-2-onato)nickel", "formula": "C12H20N2NiO2", "spin": "triplet", "⟨S²⟩_in_ωB97M-V": 2.007, "spins_tried": ["singlet", "triplet"], "electronic_energies_of_other_low_spins_over_this_one_kJ_per_mol": {"singlet": {"ωB97M-V": 3.1, "PBE0-D3(BJ)": 11.5, "r²SCAN-D4": -7.1, "ωB97M(2)": -43.6}}, "starts_relaxed": {"by the learned potential": 66, "by DFT, until clearly higher": 4}, "in_PBE0-D3(BJ)": {"bonds_to_the_centre": [{"ligand": "acnac", "count": 2, "binds": "by 2 of its 2 possible donor atoms", "distances_Å": {"Ni–N": 1.947, "Ni–O": 1.917}, "sum_of_those_bonds'_orders": 0.67, "ligand's_intrinsic_charge_e": -0.63}], "angles_degrees": {"N–Ni–N": [109], "N–Ni–O": [95, 107, 108], "O–Ni–O": [141]}, "centre's_charge_e": {"intrinsic": 1.26, "Bader": 1.24}, "centre's_intrinsic_spin_population": 1.65, "dipole_moment_D": 2.8, "highest_filled_level_eV": -5.73, "orbital_gap_eV": 4.91, "zero_point_energy_kJ_per_mol": 806.8, "entropy_at_298_K_J_per_mol_K": 618, "strongest_harmonic_infrared_bands_[cm⁻¹,km/mol]": [[1433, 154], [1461, 208], [1529, 322], [1574, 1005], [1647, 513]], "atoms_Å": "Ni 0.000 0.000 0.000; C 1.454 -3.547 1.923; C 1.349 -2.334 1.043; N 0.295 -1.564 1.122; C -0.767 -1.905 2.043; C 2.433 -2.090 0.165; C 2.561 -1.024 -0.710; C 3.812 -0.886 -1.527; O 1.690 -0.111 -0.897; H 0.606 -4.217 1.763; H 1.437 -3.262 2.977; H 2.372 -4.095 1.727; H -1.529 -1.129 2.005; H -1.241 -2.858 1.786; H -0.414 -1.976 3.077; H 3.253 -2.792 0.205; H 4.288 0.069 -1.295; H 3.552 -0.864 -2.587; H 4.520 -1.693 -1.346; C -3.603 -0.345 -2.297; C -2.599 0.072 -1.261; N -1.384 -0.408 -1.307; C -1.029 -1.349 -2.347; C -3.042 0.989 -0.278; C -2.285 1.525 0.750; C -2.904 2.531 1.675; O -1.067 1.240 0.999; H -3.738 -1.429 -2.293; H -3.262 -0.073 -3.299; H -4.567 0.125 -2.121; H 0.023 -1.610 -2.242; H -1.614 -2.273 -2.281; H -1.172 -0.933 -3.349; H -4.067 1.322 -0.356; H -2.833 2.170 2.703; H -2.336 3.463 1.624; H -3.947 2.733 1.436"}}, {"species": "Ni(acnac)", "name": "(4-methylamino-3-penten-2-onato)nickel", "formula": "C6H10NNiO", "spin": "doublet", "⟨S²⟩_in_ωB97M-V": 0.767, "spins_tried": ["doublet", "quartet"], "starts_relaxed": {"by the learned potential": 30, "by DFT, until clearly higher": 2}, "in_PBE0-D3(BJ)": {"bonds_to_the_centre": [{"ligand": "acnac", "count": 1, "binds": "by 2 of its 2 possible donor atoms", "distances_Å": {"Ni–N": 1.846, "Ni–O": 1.834}, "sum_of_those_bonds'_orders": 0.85, "ligand's_intrinsic_charge_e": -0.62}], "angles_degrees": {"N–Ni–O": [110]}, "centre's_charge_e": {"intrinsic": 0.62, "Bader": 0.64}, "centre's_intrinsic_spin_population": 0.9, "dipole_moment_D": 2.35, "highest_filled_level_eV": -5.2, "orbital_gap_eV": 4.07, "zero_point_energy_kJ_per_mol": 403.0, "entropy_at_298_K_J_per_mol_K": 423, "strongest_harmonic_infrared_bands_[cm⁻¹,km/mol]": [[1434, 135], [1460, 117], [1519, 148], [1560, 437], [1608, 144]], "atoms_Å": "Ni 0.000 0.000 0.000; C 4.080 -0.381 -0.269; C 2.646 0.056 -0.376; N 1.711 -0.658 0.217; C 2.083 -1.845 0.957; C 2.398 1.234 -1.125; C 1.199 1.885 -1.403; C 1.225 3.132 -2.237; O 0.031 1.527 -1.016; H 4.215 -1.383 -0.683; H 4.400 -0.423 0.775; H 4.737 0.302 -0.802; H 2.757 -1.619 1.789; H 1.190 -2.308 1.374; H 2.575 -2.590 0.322; H 3.279 1.699 -1.545; H 0.783 3.955 -1.671; H 2.232 3.409 -2.543; H 0.608 2.986 -3.126"}}, {"species": "acnac", "name": "the neutral radical of the 4-methylamino-3-penten-2-onato ligand", "formula": "C6H10NO", "smiles": "C[N]C(C)=CC(C)=O", "spin": "doublet", "⟨S²⟩_in_ωB97M-V": 0.788}], "notes_on_the_results": {"doubts": ["The methods disagree on the spin of Ni(acnac)2: the singlet is lower in r²SCAN-D4 and ωB97M(2). Every value is for the triplet."]}, "run_times": ["search over shapes, conformers and spins, with the learned potential OrbMol-v2, 3 runs (18 to 37 atoms): 51 to 489 s each on 4 vCPUs (AMD EPYC, Intel Xeon).", "PBE0-D3(BJ) relaxations and vibrations, in the DFT code (37 atoms): 3,593 s on 16 vCPUs (AMD EPYC).", "single points in four functionals, with PBE0's charges and bond orders, in the DFT code, 2 runs (37 atoms): 540 to 1,411 s each on 16 vCPUs (AMD EPYC, Intel Xeon).", "PBE0-D3(BJ) relaxations and vibrations, in the DFT code, 2 runs (18 to 19 atoms): 93 to 530 s each on 8 vCPUs (AMD EPYC).", "single points in four functionals, with PBE0's charges and bond orders, in the DFT code, 2 runs (18 to 19 atoms): 47 to 400 s each on 8 vCPUs (AMD EPYC).", "PBE0-D3(BJ) single points of the two unrelaxed fragments, in the DFT code (19 atoms): 21 s on 16 vCPUs (AMD EPYC)."]}